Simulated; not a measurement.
{"formula": "Hg2CdZnS4", "space_group": "I-42m", "property": "shifts of the vibrations at Γ with pressure", "method": {"name": "harmonic modes at Γ, from force constants by perturbation theory in r²SCAN, in cells with 2% less and more volume, with the shape and atoms relaxed", "program": "The DFT code, with our own scripts for the modes and their slopes", "known_error": "In our tests on 14 insulators without moments, half of 62 measured slopes, all under 10 cm⁻¹ per GPa, were met within 0.4, and nine in ten within 1.1."}, "notes": ["A Grüneisen parameter is −d ln ν/d ln V, and a slope is that times the frequency over the bulk modulus, both at zero pressure and 0 K.", "Under 50 cm⁻¹ neither a Grüneisen parameter nor a slope counts as a value, since a small error in the forces can change them much.", "In our tests, two codes' Grüneisen parameters differed by up to 0.15 for lines above 170 cm⁻¹, and mostly by up to 0.4 for those from 90 to 150, and none under 90 was compared. For a line near 90 cm⁻¹ that pressure softens fast, they were −5.9 and −4.4.", "Polar modes are taken at their transverse frequencies.", "The values leave out spin–orbit coupling."], "caution": "The crystal's structure or ground state is in some doubt; see the notes after the results.", "structure": {"cell": {"a": 5.783, "c": 11.514}, "sites": [["Hg", "4d", 0, 0.5, 0.25], ["Cd", "2a", 0, 0, 0], ["Zn", "2b", 0, 0, 0.5], ["S", "8i", 0.2349, 0.2349, 0.3835]], "relaxed_in": "r²SCAN", "starting_structure": "a calculated one from the Alexandria database"}, "values": {"highest_mode_slope_cm-1_per_GPa": 7.0, "highest_mode_gruneisen_parameter": 1.5, "least_gruneisen_parameter_of_modes_from_50_cm-1": -0.5, "modes": [{"frequency_cm-1": 31, "symmetry": "B1", "allowed_in": "Raman", "gruneisen_parameter": null, "slope_cm-1_per_GPa": null, "kinetic_energy_and_motion": "Hg 96%"}, {"frequency_cm-1": 36, "symmetry": "E", "allowed_in": "Raman and infrared", "gruneisen_parameter": null, "slope_cm-1_per_GPa": null, "kinetic_energy_and_motion": "Cd 38%, Hg 37%"}, {"frequency_cm-1": 53, "symmetry": "E", "allowed_in": "Raman and infrared", "gruneisen_parameter": -0.1, "slope_cm-1_per_GPa": -0.1, "kinetic_energy_and_motion": "Hg 84%"}, {"frequency_cm-1": 71, "symmetry": "B2", "allowed_in": "Raman and infrared", "gruneisen_parameter": -0.5, "slope_cm-1_per_GPa": -0.5, "kinetic_energy_and_motion": "Cd 63%, Zn 26%"}, {"frequency_cm-1": 133, "symmetry": "B2", "allowed_in": "Raman and infrared", "gruneisen_parameter": 1.4, "slope_cm-1_per_GPa": 2.9, "kinetic_energy_and_motion": "Hg 39%, Zn 35%, S 17%"}, {"frequency_cm-1": 138, "symmetry": "E", "allowed_in": "Raman and infrared", "gruneisen_parameter": 1.2, "slope_cm-1_per_GPa": 2.6, "kinetic_energy_and_motion": "Zn 43%, Cd 33%"}, {"frequency_cm-1": 206, "symmetry": "E", "allowed_in": "Raman and infrared", "gruneisen_parameter": 1.88, "slope_cm-1_per_GPa": 6.1, "kinetic_energy_and_motion": "S 78%"}, {"frequency_cm-1": 216, "symmetry": "B2", "allowed_in": "Raman and infrared", "gruneisen_parameter": 1.79, "slope_cm-1_per_GPa": 6.0, "kinetic_energy_and_motion": "S 68%, Zn 20%"}, {"frequency_cm-1": 264, "symmetry": "E", "allowed_in": "Raman and infrared", "gruneisen_parameter": 1.64, "slope_cm-1_per_GPa": 6.8, "kinetic_energy_and_motion": "S 90%"}, {"frequency_cm-1": 265, "symmetry": "A2", "allowed_in": "neither Raman nor infrared", "gruneisen_parameter": 1.48, "slope_cm-1_per_GPa": 6.1, "kinetic_energy_and_motion": "S 100%"}, {"frequency_cm-1": 276, "symmetry": "A1", "allowed_in": "Raman", "gruneisen_parameter": 1.33, "slope_cm-1_per_GPa": 5.8, "kinetic_energy_and_motion": "S 100%"}, {"frequency_cm-1": 288, "symmetry": "E", "allowed_in": "Raman and infrared", "gruneisen_parameter": 1.91, "slope_cm-1_per_GPa": 8.6, "kinetic_energy_and_motion": "S 86%; stretches Zn–S"}, {"frequency_cm-1": 288, "symmetry": "B1", "allowed_in": "Raman", "gruneisen_parameter": 1.45, "slope_cm-1_per_GPa": 6.6, "kinetic_energy_and_motion": "S 96%"}, {"frequency_cm-1": 296, "symmetry": "B2", "allowed_in": "Raman and infrared", "gruneisen_parameter": 1.79, "slope_cm-1_per_GPa": 8.3, "kinetic_energy_and_motion": "S 88%; stretches Zn–S"}, {"frequency_cm-1": 296, "symmetry": "A1", "allowed_in": "Raman", "gruneisen_parameter": 1.5, "slope_cm-1_per_GPa": 7.0, "kinetic_energy_and_motion": "S 100%; stretches Zn–S"}], "bulk_modulus_GPa": 64, "percent_change_of_axes_for_1_percent_of_volume": {"a": 0.32, "c": 0.35}}, "ground_state": {"method": "r²SCAN", "program": "dft", "energy_above_hull_meV_per_atom": 24, "magnetic_order": "none"}, "notes_on_the_results": {"notes": ["A separate calculation of its harmonic spectrum, by frozen waves, found no imaginary mode at its own wavevectors.", "The remaining notes are on the crystal's structure and ground state.", "Without spin–orbit coupling, a narrow gap in r²SCAN of a compound of Sb, Te, Hg or Tl can be too wide as well as too narrow."]}, "run_times": {"this_property": ["r²SCAN relaxation in a fixed cell, 5 runs (8 atoms, 200 k-points): from 9 s (1 step) to 14 s (2 steps) on 4 vCPUs (AMD EPYC), summing to 55 s.", "r²SCAN DFPT Γ-point phonons with their ground state, 4 runs (8 atoms): from 20 s (200 k-points) to 95 s (800 k-points) on 16 vCPUs (AMD EPYC), summing to 4.5 min.", "Together these used 75 vCPU-minutes."]}}